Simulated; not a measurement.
{"formula": "K2LaReO6", "space_group": "Fm-3m", "property": "effective masses", "method": {"name": "r²SCAN without spin–orbit coupling or phonons, as the bare bands' conductivity masses, averaged over each edge's carriers at 300 K", "program": "The DFT code and BoltzTraP2 26.3.1", "known_error": "In our tests against HSE06 with spin–orbit coupling, r²SCAN's mean masses were 8% off for the electrons of 12 semiconductors and 13% off for the holes of nine, which were mostly too light."}, "notes": ["The distance to the next band is the least at one k-point, among the states within 0.1 eV of the edge.", "Spin–orbit coupling on its heavy atoms can change the masses markedly.", "The remaining notes are on the crystal's structure and ground state.", "The gap in r²SCAN is typically 20 to 30% too narrow, by our tests."], "structure": {"cell": {"a": 8.524}, "sites": [["K", "8c", 0.25, 0.25, 0.25], ["La", "4a", 0, 0, 0], ["Re", "4b", 0.5, 0.5, 0.5], ["O", "24e", 0.28, 0, 0]], "relaxed_in": "r²SCAN", "starting_structure": "a calculated one from the Alexandria database"}, "values": {"electron_mass_mₑ": 0.75, "electron_density_of_states_mass_mₑ": 2.4, "effective_density_of_conduction_states_at_300_K_per_cm3": 9.1e+19, "conduction_bottom_at": "X", "distance_to_the_next_conduction_band_eV": 0.58, "hole_mass_mₑ": 2.8, "hole_density_of_states_mass_mₑ": 11, "effective_density_of_valence_states_at_300_K_per_cm3": 8.9e+20, "valence_top_at": "Γ", "distance_to_the_next_valence_band_eV": 0.0}, "ground_state": {"method": "r²SCAN", "program": "dft", "energy_above_hull_meV_per_atom": 35, "magnetic_order": "none"}, "notes_on_the_results": {"notes": ["Three bands meet at the valence top, to within 5 meV."]}, "run_times": {"this_property": ["r²SCAN single point with band energies, 2 runs (10 atoms, 4×4×4 k-mesh): 6 s (bands at 20 k-points) and 9 s (bands at 108 k-points) on 4 vCPUs (Intel Xeon).", "r²SCAN single point with band energies, 3 runs (10 atoms, 4×4×4 k-mesh): from 4 s (bands at 320 k-points) to 8 s (bands at 241 k-points) on 16 vCPUs, summing to 17 s.", "BoltzTraP2, band interpolation and Boltzmann transport (10 atoms, 6 bands, 345 irreducible k-points): 5 s on 4 vCPUs (AMD EPYC).", "Together these used 5.9 vCPU-minutes."]}}